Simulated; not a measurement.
{"formula": "Ba3In2P4", "space_group": "C2/c", "property": "point defect", "of": {"defect": "interstitial P"}, "method": {"name": "HSE06 supercell at one k-point, with the atoms held where r²SCAN+rVV10 left them after a search in PBEsol, and corrected for its size", "program": "VASP 6.6.1, with our DFT code for the band gap and the permittivities, and pydefect 0.10.1 for the correction"}, "notes": ["Charges from +5 to −3 were calculated, in a supercell of 54 atoms whose images lie 10.9 Å apart. There, at one mean-value k-point, away from Γ, VASP relaxed 30 defect structures with PBEsol, and then, with r²SCAN+rVV10, the best at each charge that the defect held. A relaxation stops, often at its first step in the second functional, once it is predicted to gain under 4 meV more in the first or 8 meV in the second, and that gain is counted. One that runs out of steps may have up to 50 meV left. The size correction (after Kumagai and Oba) uses a static permittivity of 16 to 21 by axis.", "VASP then ran HSE06 on six of the defect's structures and on the perfect cell, with the atoms held. Those are the states that were stable in r²SCAN or might become so, and the hybrid hasn't tested any other charge. The valence-band top is the perfect cell's highest level, moved by r²SCAN's step from its k-point to the true top, and the gap of 1.8 eV is HSE06's by our DFT code.", "Each charge's spin was chosen at a k-point that splits degenerate levels, and in PBEsol unless another came close there, so a higher one may be the true one. Only its likeliest places were calculated, so a lower one may have been missed. Only the nearest neighbours are listed, so longer bonds may be left out.", "The remaining notes are on the crystal's structure and ground state.", "The gap in r²SCAN+rVV10 is typically 20 to 30% too narrow, by our tests."], "caution": "Some of these results are doubtful; see the notes after them.", "structure": {"cell": {"a": 14.012, "b": 10.871, "c": 7.07, "beta": 90.14}, "sites": [["Ba", "4e", 0, 0.0989, 0.25], ["Ba", "8f", 0.1225, 0.3705, 0.5438], ["In", "8f", 0.2037, 0.1224, 0.9158], ["P", "8f", 0.1162, 0.3253, 0.027], ["P", "8f", 0.1581, 0.0854, 0.568]], "relaxed_in": "r²SCAN+rVV10", "starting_structure": "a calculated one from the Materials Project"}, "values": {"host_band_gap_eV": 1.82, "stable_charges": [1, 0, -1], "transition_levels": [{"charges": "+1/0", "above_valence_band_eV": 0.68, "below_conduction_band_eV": 1.14}, {"charges": "0/-1", "above_valence_band_eV": 0.69, "below_conduction_band_eV": 1.13}]}, "ground_state": {"method": "r²SCAN+rVV10", "program": "our DFT code", "energy_above_hull_meV_per_atom": 0, "magnetic_order": "none"}, "notes_on_the_results": {"notes": ["As the Fermi level rises through the gap, the defect's charge goes from +1 to 0, then −1. (+1/0) lies 0.68 eV above the valence-band top and 1.14 eV below the conduction-band bottom. (0/−1) lies 0.69 eV above the valence-band top and 1.13 eV below the conduction-band bottom.", "Counting from the valence-band top, the study from r²SCAN+rVV10's energies, in the same gap, has (+1/0) at 0.60 eV; (0/−1) at 0.72 eV.", "At a charge of −1, it has 1 P at 2.21 Å. At a charge of 0, with one unpaired electron and 61% of the atoms' spin on two P, it has 1 P at 2.22 Å. At a charge of +1, it has 2 P at 2.26 to 2.33 Å.", "The charge 0 is stable by only 0.01 eV, which is within this method's error, so it may not be stable at all.", "The remaining notes are on the crystal's structure and ground state.", "Learned potentials relaxed some other structures of this formula and put them higher, and DFT didn't calculate them, so one may still be lower."], "on_the_method": {"known_error": "This sort of defect wasn't checked systematically, but donors' levels deeper than 0.1 eV were 0.3 eV from measured ones on average, and anion vacancies' 0.5 eV."}}, "run_times": {"this_property": ["Our DFT code, r²SCAN single point (18 atoms, 24 k-points): 9 s on 4 vCPUs (AMD EPYC).", "Our DFT code, r²SCAN single point (18 atoms, 90 k-points): 9 s on 16 vCPUs (AMD EPYC).", "Our DFT code, r²SCAN single point with band energies, 3 runs (18 atoms, 24 k-points): from 9 s (bands at 15 k-points) to 17 s (bands at 58 k-points) on 16 vCPUs (AMD EPYC), summing to 36 s.", "Our DFT code, HSE06 single point with band energies (18 atoms, 30 k-points, bands at 3 k-points): 4.6 min on 32 vCPUs (AMD EPYC).", "Our DFT code, r²SCAN single point with band energies (18 atoms, 36 k-points, bands at 4 k-points): 23 s on 4 vCPUs (AMD EPYC).", "Our DFT code, r²SCAN DFPT Γ-point phonons, permittivity and Born charges with their ground state (18 atoms, 30 k-points, further k-points of its own for the field's response): 2.4 min on 16 vCPUs (AMD EPYC).", "pydefect, finite-size charge corrections, 44 runs: 2 to 3 s each on 4 vCPUs, summing to 99 s.", "Its runs, timed or not, include those on the perfect crystal, and the semilocal search for the defect's structures."]}}